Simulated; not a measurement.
{"material": "ZrO2 with Mg on 3.12% of the cation sites and compensating vacancies on 1.56% of the O sites, as a (001) film at +2% biaxial strain", "series": ["Fluorite oxides with 1 Mg on cation sites and 1 anion vacancy, in a cell of 32 formula units, as a (001) film at +2% strain: the host changes", "ZrO2 with 1 X on cation sites and 1 anion vacancy, in a cell of 32 formula units, as a (001) film at +2% strain: the element X changes", "ZrO2 with 1 Mg on cation sites and 1 anion vacancy, in a cell of 32 formula units, as a (001) film: the strain changes", "ZrO2 with n Mg on cation sites and n anion vacancies, in a cell of 32 formula units, as a (001) film at +2% strain: the number n changes"], "method": "Plane-wave PAW DFT in our DFT code, with static nuclei, in a neutral periodic cell of 32 formula units, Zr31MgO63. Structures were searched with the learned potential PET-MAD, which also proposed the steps, and relaxed on r²SCAN+rVV10's forces at the k-point (¼, ¼, ¼). Values in r²SCAN, PBEsol and LDA are each relaxed again in that functional, on its own lattice, and HSE06's are single points on the r²SCAN+rVV10 structures. Energies, gaps and charges are taken on four k-points that include Γ, after a search for lower electronic states, which also tries spin in the main method, and in the others if the gap is narrow. A gap is between the last filled and the first empty level there, a defect's included. The smooth cutoff is centred at 570 eV, or 510 eV in HSE06. The film is a bulk cell with no surfaces, whose plane is held at this strain from the same composition's stress-free polar phase (positive is tensile). It can stretch and shear out of that plane. The polar phase's long axis is a, its polar and spacer layers alternate along b, and its polar axis is c. Space groups are those of the pure oxides. Each phase was tested for a plateau by relaxing its atoms further, towards 0.001 eV/Å, and then its cell if they moved, and any fall of over 0.5 meV per formula unit was kept. The cations are in one fixed quasi-random arrangement. Coordinations are Hoppe's effective ones, with their weighted bond lengths. PET-MAD tried each compensating vacancy or guest anion on each site in turn, separately in each stress-free phase. The search for the tetragonal phase leans against forms in which Hf and Zr lose their eighth bond, and of two searches for a sevenfold phase, one that keeps it whole is preferred to one that half collapses. Each rival phase is clamped to the same plane, in the lowest of the orientations that fit it best. The polar phase has the film's named orientation, and is listed again in its own lowest one, which is the fair match for its rivals. Lattices are in the first one's axes. The orientations that are tried follow the pure phase's shape and symmetry, so with dopants or vacancies an untried one can lie lower. The other methods keep the main one's orientations, which needn't be their lowest, as the functionals differ in how far they favour a denser one. A phase that wasn't found may last in an orientation that fits less well. Two cells' levels are lined up by the mean electrostatic potential at their O atoms. There is no vibrational, surface or interface energy.", "known_errors": ["The checks against measurements give mean differences, for r²SCAN+rVV10 unless another method is named. Our marks were set beforehand. A value's is in brackets, and changes between compositions or stresses have to be within 50% of their size, with 80% going the right way.", "The polar phase's lattice constants, against measured ones of HfO2 with Ce, Y or Zr and of ZrO2: 0.6% off on 16 values (mark 1%). This met our marks.", "The HSE06 gap, against a film of Hf0.5Zr0.5O2: 6% too high on 1 value (mark 10%). This met our marks.", "The tetragonal phase's energy over the monoclinic's at 0 K, against the heats of that change in hot HfO2 and ZrO2: 28% too high on 2 values (mark 30%); the change is 98% off. This missed our marks.", "Whether the dopants with which one lab found a high remanent polarisation (Y, La, Sr, Ba, Nd, Sm and Er) favour polar over monoclinic HfO2, at 6.25%, more than those with a low one (Al, Ga, In, Mg, Co and Ni): 42 of 42 pairs go the right way. This met our marks. The order within either group wasn't tested.", "Which way HfO2's phases move with more Y, Sr, Ba, Mg or Ce, against experiment: 5 of 6 go the right way. This met our marks. The wrong one is Mg's.", "Other dopants weren't checked, nor the effects of vacancies or strain.", "VASP's r²SCAN+rVV10 differs by 6% on 23 energies (of 36 meV per formula unit on average).", "In undoped crystals, on 33 energies (of 47 meV per formula unit on average), the differences from the RPA are 6% for r²SCAN+rVV10, 33% for r²SCAN, 13% for PBEsol, 35% for LDA and 50% for HSE06.", "A doped cell's stress-free phases are searched twice, the second time harder. So a lower form may remain.", "Another quasi-random arrangement of the dopants changed 84 energies between phases by 24% on average, and 28 meV per formula unit at most."], "energy_over_the_polar_phase_meV_per_formula_unit": {"monoclinic (P2₁/c)": {"r²SCAN+rVV10": -64.5, "r²SCAN": -79.5, "PBEsol": -81.4, "LDA": -70.2, "HSE06": -96.2, "methods_agree_on_the_sign": "yes"}, "antipolar orthorhombic (Pbca)": {"r²SCAN+rVV10": -19.4, "r²SCAN": -12.7, "PBEsol": -17.2, "LDA": -21.2, "HSE06": -9.2, "methods_agree_on_the_sign": "yes"}, "best-oriented polar": {"r²SCAN+rVV10": -13.5, "r²SCAN": -13.3, "PBEsol": -12.6, "LDA": -12.5, "HSE06": -14.0, "methods_agree_on_the_sign": "yes"}}, "lowest_of_these": {"r²SCAN+rVV10": "monoclinic", "r²SCAN": "monoclinic", "PBEsol": "monoclinic", "LDA": "monoclinic", "HSE06": "monoclinic"}, "changes": {"from": "ZrO2 with Mg on 3.12% of the cation sites and compensating vacancies on 1.56% of the O sites, as a (001) film at 0% biaxial strain", "the monoclinic (P2₁/c) phase's energy over that of the polar phase in the film's named orientation, in meV per formula unit": {"r²SCAN+rVV10": -36.5, "r²SCAN": -38.2, "PBEsol": -36.7, "LDA": -37.5, "HSE06": -44.7, "methods_agree_on_the_sign": "yes"}, "the antipolar orthorhombic (Pbca) phase's energy over that of the polar phase in the film's named orientation, in meV per formula unit": {"r²SCAN+rVV10": -10.1, "r²SCAN": -7.3, "PBEsol": -10.0, "LDA": -11.8, "HSE06": -6.1, "methods_agree_on_the_sign": "yes"}, "the best-oriented polar phase's energy over that of the polar phase in the film's named orientation, in meV per formula unit": {"r²SCAN+rVV10": -13.5, "r²SCAN": -13.3, "PBEsol": -12.6, "LDA": -12.5, "HSE06": -14.0, "methods_agree_on_the_sign": "yes"}, "the polar phase's gap, in eV": {"r²SCAN+rVV10": -0.03, "r²SCAN": 0.0, "PBEsol": -0.01, "LDA": -0.03, "HSE06": -0.02, "methods_agree_on_the_sign": "too close to tell"}, "the polar phase's last filled and first empty levels, in eV": {"HSE06": [-0.03, -0.05]}}, "phases": {"polar orthorhombic (Pca2₁)": {"search": "PET-MAD relaxed 17 starts, of which 17 kept this phase, and r²SCAN+rVV10 refined 1.", "r²SCAN+rVV10": {"a_b_c_A": [5.367, 5.16, 5.037], "angles_deg": [90.0, 89.9, 90.0], "volume_per_cation_site_A3": 34.87, "by_element": {"Mg": {"coordination": 5.1, "bond_A": 2.088, "bader_charge_e": 1.77}, "Zr": {"coordination": 6.5, "bond_A": 2.152, "bader_charge_e": 2.69}, "O": {"coordination": 3.3, "bond_A": 2.151, "bader_charge_e": -1.35}}, "mean_anion_shifts_from_fluorite_A": {"tetragonal_along_a": 0.374, "polar_along_c": 0.247, "antipolar_along_c": 0.253}, "mean_stress_in_the_plane_GPa": 7.6, "rms_shift_from_the_pure_phase_A": 0.1}, "r²SCAN": {"a_b_c_A": [5.383, 5.171, 5.054], "angles_deg": [90.0, 89.8, 90.0]}, "PBEsol": {"a_b_c_A": [5.353, 5.15, 5.022]}, "LDA": {"a_b_c_A": [5.307, 5.115, 4.977]}, "gap_eV": {"r²SCAN+rVV10": 3.97, "r²SCAN": 4.06, "PBEsol": 3.58, "LDA": 3.53, "HSE06": 5.12}, "lowest_sites_found": [{"what": "anion vacancy", "bonded_sites": ["Mg", "Zr", "Zr"], "nearest_dopant_A": 2.1}]}, "monoclinic (P2₁/c)": {"search": "PET-MAD relaxed 20 starts, of which 20 kept this phase, and r²SCAN+rVV10 refined 2.", "r²SCAN+rVV10": {"a_b_c_A": [5.367, 5.16, 5.153], "angles_deg": [90.2, 99.5, 90.0], "volume_per_cation_site_A3": 35.18, "by_element": {"Mg": {"coordination": 5.7, "bond_A": 2.114, "bader_charge_e": 1.77}, "Zr": {"coordination": 6.6, "bond_A": 2.137, "bader_charge_e": 2.68}, "O": {"coordination": 3.4, "bond_A": 2.138, "bader_charge_e": -1.35}}, "mean_stress_in_the_plane_GPa": 0.1}, "r²SCAN": {"a_b_c_A": [5.383, 5.171, 5.165], "angles_deg": [90.2, 99.6, 90.0]}, "PBEsol": {"a_b_c_A": [5.353, 5.15, 5.146], "angles_deg": [90.2, 99.9, 90.0]}, "LDA": {"a_b_c_A": [5.307, 5.115, 5.108], "angles_deg": [90.2, 99.9, 90.0]}, "gap_eV": {"r²SCAN+rVV10": 3.98, "r²SCAN": 4.04, "PBEsol": 3.56, "LDA": 3.51, "HSE06": 5.1}, "last_filled_and_first_empty_levels'_shifts_from_the_polar_phase_eV": {"HSE06": [0.04, 0.01]}, "lowest_sites_found": [{"what": "anion vacancy", "bonded_sites": ["Mg", "Zr", "Zr"], "nearest_dopant_A": 2.0}]}, "antipolar orthorhombic (Pbca)": {"search": "PET-MAD relaxed 18 starts, of which 18 kept this phase, and r²SCAN+rVV10 refined 1.", "r²SCAN+rVV10": {"a_b_c_A": [5.367, 5.16, 4.955], "angles_deg": [90.0, 89.6, 90.0], "volume_per_cation_site_A3": 34.3, "by_element": {"Mg": {"coordination": 5.7, "bond_A": 2.152, "bader_charge_e": 1.77}, "Zr": {"coordination": 6.7, "bond_A": 2.158, "bader_charge_e": 2.69}, "O": {"coordination": 3.4, "bond_A": 2.156, "bader_charge_e": -1.35}}, "mean_stress_in_the_plane_GPa": 6.6}, "r²SCAN": {"a_b_c_A": [5.383, 5.171, 4.969], "angles_deg": [90.0, 89.6, 90.0]}, "PBEsol": {"a_b_c_A": [5.353, 5.15, 4.944], "angles_deg": [90.0, 89.6, 90.0]}, "LDA": {"a_b_c_A": [5.307, 5.115, 4.907], "angles_deg": [90.0, 89.6, 90.0]}, "gap_eV": {"r²SCAN+rVV10": 4.12, "r²SCAN": 4.17, "PBEsol": 3.67, "LDA": 3.64, "HSE06": 5.25}, "last_filled_and_first_empty_levels'_shifts_from_the_polar_phase_eV": {"HSE06": [-0.09, 0.04]}, "lowest_sites_found": [{"what": "anion vacancy", "bonded_sites": ["Mg", "Zr", "Zr"], "nearest_dopant_A": 2.0}]}, "tetragonal (P4₂/nmc)": {"search": "PET-MAD relaxed 17 starts, of which 4 kept this phase, and r²SCAN+rVV10 refined 2.", "not_found": "In r²SCAN+rVV10 it relaxed to a structure nearer to the monoclinic phase. It ended 0.09 Å rms from the pure monoclinic phase, with 0 atoms over 0.7 Å from its sites, and 11% of the way to the tetragonal phase. That end lies at -64.5 meV per formula unit from the polar phase."}, "best-oriented polar": {"search": "PET-MAD relaxed 18 starts, of which 18 kept this phase, and r²SCAN+rVV10 refined 2.", "r²SCAN+rVV10": {"a_b_c_A": [5.367, 5.16, 5.002], "angles_deg": [89.9, 89.7, 90.0], "volume_per_cation_site_A3": 34.63, "by_element": {"Mg": {"coordination": 5.1, "bond_A": 2.096, "bader_charge_e": 1.77}, "Zr": {"coordination": 6.5, "bond_A": 2.149, "bader_charge_e": 2.69}, "O": {"coordination": 3.3, "bond_A": 2.148, "bader_charge_e": -1.35}}, "mean_stress_in_the_plane_GPa": 5.6}, "r²SCAN": {"a_b_c_A": [5.383, 5.171, 5.018], "angles_deg": [89.9, 89.7, 90.0]}, "PBEsol": {"a_b_c_A": [5.353, 5.15, 4.99], "angles_deg": [89.9, 89.7, 90.0]}, "LDA": {"a_b_c_A": [5.307, 5.115, 4.949], "angles_deg": [89.9, 89.7, 90.0]}, "gap_eV": {"r²SCAN+rVV10": 4.03, "r²SCAN": 4.1, "PBEsol": 3.62, "LDA": 3.59, "HSE06": 5.18}, "last_filled_and_first_empty_levels'_shifts_from_the_polar_phase_eV": {"HSE06": [-0.01, 0.04]}}, "non-polar orthorhombic (Pbcn)": {"not_found": "It wasn't found without stress, so it wasn't tried as a film."}}, "r²SCAN+rVV10_structure_of_the_polar_phase": {"cell_A": [[10.733, 0.0, 0.0], [0.0, 10.319, 0.0], [0.018, 0.008, 10.074]], "fractional_positions": {"Mg": "0.0371 0.0278 0.0206", "Zr": "0.0146 0.0069 0.4986; 0.9863 0.2396 0.2461; 0.9862 0.2400 0.7521; 0.0147 0.5095 0.0028; 0.0162 0.5021 0.4950; 0.9863 0.7452 0.2491; 0.9898 0.7327 0.7321; 0.2340 0.0068 0.2512; 0.2286 0.0068 0.7559; 0.2640 0.2428 0.9980; 0.2643 0.2405 0.5006; 0.2356 0.5085 0.2482; 0.2344 0.5055 0.7509; 0.2615 0.7478 0.9988; 0.2662 0.7441 0.4999; 0.5149 0.0092 0.9989; 0.5160 0.0088 0.4984; 0.4845 0.2426 0.2503; 0.4846 0.2410 0.7475; 0.5093 0.5039 0.0017; 0.5147 0.5069 0.5016; 0.4834 0.7424 0.2507; 0.4829 0.7439 0.7496; 0.7400 0.0098 0.2436; 0.7369 0.0097 0.7466; 0.7669 0.2415 0.9985; 0.7664 0.2424 0.4986; 0.7361 0.5033 0.2525; 0.7349 0.5067 0.7527; 0.7460 0.7380 0.0097; 0.7626 0.7433 0.4994", "O": "0.1448 0.1479 0.1324; 0.1112 0.1414 0.3780; 0.1378 0.1377 0.6263; 0.1161 0.1515 0.8773; 0.0678 0.4097 0.1762; 0.1830 0.4058 0.4249; 0.0688 0.4057 0.6739; 0.1831 0.4122 0.9288; 0.1375 0.6436 0.1234; 0.1114 0.6400 0.3737; 0.1376 0.6399 0.6226; 0.1044 0.6430 0.8726; 0.0709 0.9074 0.1851; 0.1835 0.9078 0.4301; 0.0655 0.9048 0.6760; 0.1674 0.9034 0.9251; 0.3913 0.1095 0.1240; 0.3618 0.1100 0.3747; 0.3892 0.1097 0.6235; 0.3612 0.1075 0.8746; 0.3207 0.3464 0.1750; 0.4324 0.3426 0.4282; 0.3179 0.3431 0.6770; 0.4314 0.3424 0.9237; 0.3867 0.6101 0.1254; 0.3610 0.6098 0.3753; 0.3885 0.6096 0.6252; 0.3558 0.6125 0.8750; 0.3205 0.8451 0.1747; 0.4318 0.8445 0.4254; 0.3163 0.8430 0.6782; 0.4304 0.8464 0.9248; 0.6398 0.1395 0.1224; 0.6132 0.1399 0.3720; 0.6382 0.1419 0.6224; 0.6094 0.1400 0.8731; 0.5684 0.4047 0.1764; 0.6812 0.4061 0.4269; 0.5691 0.4084 0.6789; 0.6832 0.4118 0.9290; 0.6326 0.6363 0.1308; 0.6099 0.6412 0.3784; 0.6401 0.6411 0.6289; 0.6034 0.6401 0.8796; 0.5746 0.9001 0.1685; 0.6837 0.9061 0.4212; 0.5694 0.9061 0.6732; 0.6916 0.9062 0.9226; 0.8902 0.1134 0.1198; 0.8631 0.1079 0.3719; 0.8890 0.1105 0.6211; 0.8559 0.1180 0.8668; 0.8194 0.3434 0.1759; 0.9308 0.3425 0.4227; 0.8169 0.3453 0.6736; 0.9285 0.3544 0.9205; 0.8839 0.6094 0.1224; 0.8591 0.6103 0.3738; 0.8888 0.6037 0.6216; 0.8585 0.6434 0.8724; 0.8244 0.8462 0.1642; 0.9320 0.8407 0.4275; 0.8235 0.8444 0.6775"}}, "run_times": ["one phase's search with PET-MAD, and its r²SCAN+rVV10 relaxations in our DFT code, 5 runs (95 atoms): 528 to 656 s each on 4 vCPUs (AMD EPYC).", "one phase's search with PET-MAD, and its r²SCAN+rVV10 relaxations in our DFT code, 5 runs (95 atoms): 597 to 1,174 s each on 8 vCPUs (AMD EPYC).", "tighter r²SCAN+rVV10 relaxations of the phases in our DFT code, 5 runs (95 atoms): 39 to 98 s each on 8 vCPUs (AMD EPYC, Intel Xeon).", "one phase's r²SCAN+rVV10 relaxations in our DFT code as a clamped film, with starts and steps from PET-MAD, 5 runs (95 atoms): 168 to 565 s each on 8 vCPUs (AMD EPYC, Intel Xeon).", "r²SCAN+rVV10 single points in our DFT code, with a search for lower electronic states and Bader charges (95 atoms): 2,208 s on 8 vCPUs (Intel Xeon).", "the phases, bands and saddle relaxed again in r²SCAN, in our DFT code, with steps from PET-MAD (95 atoms): 2,553 s on 8 vCPUs (Intel Xeon).", "tighter r²SCAN relaxations of the phases in our DFT code (95 atoms): 274 s on 8 vCPUs (Intel Xeon).", "r²SCAN single points in our DFT code, with a search for lower electronic states (95 atoms): 560 s on 8 vCPUs (Intel Xeon).", "the phases, bands and saddle relaxed again in PBEsol, in our DFT code, with steps from PET-MAD (95 atoms): 2,098 s on 8 vCPUs (Intel Xeon).", "tighter PBEsol relaxations of the phases in our DFT code (95 atoms): 176 s on 8 vCPUs (Intel Xeon).", "PBEsol single points in our DFT code, with a search for lower electronic states (95 atoms): 370 s on 8 vCPUs (Intel Xeon).", "the phases, bands and saddle relaxed again in LDA, in our DFT code, with steps from PET-MAD (95 atoms): 2,772 s on 8 vCPUs (Intel Xeon).", "tighter LDA relaxations of the phases in our DFT code (95 atoms): 124 s on 8 vCPUs (Intel Xeon).", "LDA single points in our DFT code, with a search for lower electronic states (95 atoms): 299 s on 8 vCPUs (Intel Xeon).", "HSE06 single points in our DFT code, with a search for lower electronic states (95 atoms): 1,631 s on 16 vCPUs (AMD EPYC).", "HSE06 single points in our DFT code, with a search for lower electronic states, 2 runs (95 atoms): 16 to 55 s each on one H100."]}